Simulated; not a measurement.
{"formula": "PbAcCuS3", "space_group": "P2_1/m", "property": "relaxed structure and formation energy", "method": {"name": "r²SCAN+rVV10", "program": "dft", "known_error": "On compounds with a large volume per atom in our tests, it missed measured formation enthalpies by 0.06 eV per atom and volumes by 1.7% on average."}, "notes": ["A learned potential took the relaxation's first steps, and DFT finished it. No distortion of lower symmetry was looked for, except any that an order of spins or orbitals brings, so the crystal may be unstable against one.", "The values with spin–orbit coupling rest on a further run, with no atom moved. All the others leave it out. In our tests on four compounds of Pb, formation energies lay 0.12 eV per atom below measured enthalpies on average without the coupling, and 0.03 below with it.", "The hull is built from a list of measured and predicted phases of these elements, in the same method. Most of those were relaxed by a learned potential and then loosely by DFT, which in a few left the potential's cell as it was.", "In our tests the cohesive energies of 22 transition metals missed by 0.4 eV per atom on average, and a compound carries its elements' errors in proportion.", "Without spin–orbit coupling, which lowers free atoms of Tl, Pb, Bi and Po, the cohesive energy is too high.", "A label such as S1 counts that element's sites, in the structure's order.", "The formation energy is relative to fcc Pb, fcc Cu, fcc Ac and orthorhombic S₈.", "Actinium has no stable isotope, so this crystal is radioactive.", "r²SCAN+rVV10 puts Cu's and Ag's filled d levels too high, so such a compound's gap is typically 0.6 to 1.1 eV too narrow, and can close."], "values": {"formation_energy_eV_per_atom": -1.318, "energy_above_hull_meV_per_atom": 52, "cohesive_energy_eV_per_atom": 4.7, "band_gap_eV": 1.59, "gap_is_direct": true, "least_direct_gap_eV": 1.59, "density_g_per_cm3": 6.59, "volume_Å3_per_atom": 24.96, "magnetic_order": "none", "formation_energy_with_spin_orbit_eV_per_atom": -1.272, "band_gap_with_spin_orbit_eV": 1.51, "least_direct_gap_with_spin_orbit_eV": 1.51, "dimensions_of_bonding": 3, "is_polar": false, "nearest_neighbours_Å": {"Cu–S": 2.36, "Pb–S": 2.84, "Ac–S": 3.01}, "neighbours": {"Pb": "6 S (1 at 2.84, 2 at 2.94 and 3 at 3.01 Å) [PbS₆ octahedron, angles 82 to 105°]", "Cu": "4 S (1 at 2.36, 1 at 2.38 and 2 at 2.40 Å), 2 Cu at 2.79 Å, 3 Ac (1 at 3.30 and 2 at 3.52 Å) and 2 Pb at 3.50 Å [CuS₄ tetrahedron, angles 101 to 114°]", "Ac": "7 S (2 at 3.01, 4 at 3.05 and 1 at 3.10 Å), 3 Cu (1 at 3.30 and 2 at 3.52 Å) and 2 Ac at 4.02 Å", "S1": "3 Cu (1 at 2.38 and 2 at 2.40 Å), 1 Pb at 3.01 Å and 2 Ac at 3.05 Å", "S2": "3 Pb (1 at 2.84 and 2 at 2.94 Å) and 2 Ac at 3.01 Å", "S3": "1 Cu at 2.36 Å, 2 Pb at 3.01 Å and 3 Ac (2 at 3.05 and 1 at 3.10 Å)"}, "lowest_mixture_of_other_formulas": [{"formula": "AcCuS2", "space_group": "Pnma", "share_of_atoms": 0.667, "formation_energy_eV_per_atom": -1.721, "structure_is_from": "our own calculations"}, {"formula": "PbS", "space_group": "Fm-3m", "share_of_atoms": 0.333, "formation_energy_eV_per_atom": -0.671, "structure_is_from": "the Materials Project"}], "energy_above_that_mixture_meV_per_atom": 52}, "structure": {"cell": {"a": 8.654, "b": 4.016, "c": 8.734, "beta": 99.37}, "sites": [["Pb", "2e", 0.1717, 0.25, 0.1481], ["Cu", "2e", 0.5869, 0.25, 0.585], ["Ac", "2e", 0.2252, 0.25, 0.6607], ["S", "2e", 0.5063, 0.25, 0.3109], ["S", "2e", 0.8387, 0.25, 0.0998], ["S", "2e", 0.8617, 0.25, 0.6026]], "relaxed_in": "r²SCAN+rVV10", "before_relaxation": {"source": "a calculated one from the Alexandria database", "space_group": "P2_1/m", "cell": {"a": 8.716, "b": 4.042, "c": 8.81, "beta": 98.45}, "sites": [["Pb", "2e", 0.1725, 0.25, 0.1466], ["Cu", "2e", 0.5843, 0.25, 0.5831], ["Ac", "2e", 0.2231, 0.25, 0.6569], ["S", "2e", 0.5101, 0.25, 0.3102], ["S", "2e", 0.843, 0.25, 0.1047], ["S", "2e", 0.8603, 0.25, 0.6029]]}}, "notes_on_the_results": {"notes": ["Through its 6 S, Pb shares edges with 4 Pb, 2 Cu and 4 Ac, and corners with 1 Cu and 6 Ac. Through its 4 S, Cu shares edges with 2 Pb, 2 Cu and 3 Ac, and corners with 1 Pb, 2 Cu (Cu–S–Cu 114°) and 3 Ac. Through its 7 S, Ac shares faces with 2 Ac, edges with 4 Pb, 3 Cu and 2 Ac, and corners with 6 Pb and 3 Cu.", "Another structure of this formula, one built by analogy with a form of PbYCuS₃, in space group Pnma, lies 41 meV per atom below the crystal. That structure has a formation energy of −1.359 eV per atom and 23.2 Å³ per atom, and is listed with 24 atoms in its primitive cell. On its own mesh of k-points, that structure's gap is 1.4 eV in r²SCAN+rVV10.", "No moments survive from a start with parallel spins.", "The band gap is direct, at Γ. The conduction bands are as low at a point near k = (0.19, 0, −0.03), to within 0.01 eV. Here k is in the reciprocal axes of the conventional cell."]}, "run_times": {"relaxation_and_ground_state": ["The learned potential PET-MAD, first guess at the structure, which DFT may not use (12 atoms): 19 s on 4 vCPUs (Intel Xeon).", "r²SCAN+rVV10 single point, 2 runs (12 atoms): 39 s (24 k-points) and 1.8 min (36 k-points, spin-polarised) on 4 vCPUs (Intel Xeon).", "r²SCAN+rVV10 single point (12 atoms, 140 k-points): 16 s on 16 vCPUs (Intel Xeon).", "r²SCAN+rVV10 relaxation (12 atoms, 36 k-points, 8 steps): 71 s on 16 vCPUs (Intel Xeon).", "r²SCAN+rVV10 single point with band energies (12 atoms, 36 k-points, bands at 72 k-points): 35 s on 16 vCPUs (Intel Xeon).", "r²SCAN+rVV10 single point with band energies, 2 runs (12 atoms, 36 k-points): 42 s (bands at 5 k-points) and 44 s (bands at 11 k-points) on 4 vCPUs (Intel Xeon).", "r²SCAN+rVV10+SOC single point with band energies (12 atoms, 24 k-points, bands at 11 k-points): 81 s on 16 vCPUs (Intel Xeon).", "Together these used 71 vCPU-minutes."]}}